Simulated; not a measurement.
{"formula": "K2MnH5", "space_group": "P4/mmm", "property": "effective masses", "method": {"name": "r²SCAN without spin–orbit coupling or phonons, as the bare bands' conductivity masses, averaged over each edge's carriers at 300 K", "program": "The DFT code and BoltzTraP2 26.3.1", "known_error": "We have no test on magnets, whose masses depend strongly on the functional."}, "notes": ["A carrier's mass is the harmonic mean over directions.", "The distance to the next band is the least at one k-point, among the states within 0.1 eV of the edge.", "The moments are held in their order, which a real crystal may have lost at 300 K. Another order, even of nearly the same energy, can halve or double a heavy mass.", "The remaining notes are on the crystal's structure and ground state.", "r²SCAN can choose the wrong magnetic order, or give one to a crystal that really has none."], "caution": "Some of these results are doubtful; see the notes after them.", "values": {"electron_mass_mₑ": 1.3, "electron_masses_by_direction_mₑ": {"in the ab plane": 0.89, "along c": 16}, "electron_density_of_states_mass_mₑ": 2.1, "effective_density_of_conduction_states_at_300_K_per_cm3": 7.9e+19, "distance_to_the_next_conduction_band_of_its_spin_eV": 0.16, "hole_mass_mₑ": 0.9, "hole_masses_by_direction_mₑ": {"in the ab plane": 46, "along c": 0.3}, "hole_density_of_states_mass_mₑ": 6.1, "effective_density_of_valence_states_at_300_K_per_cm3": 3.8e+20, "distance_to_the_next_valence_band_of_its_spin_eV": 2.93}, "structure": {"cell": {"a": 5.76, "c": 3.892}, "sites": [["K", "2e", 0, 0.5, 0.5], ["Mn", "1a", 0, 0, 0], ["H", "1b", 0, 0, 0.5], ["H", "4j", 0.2077, 0.2077, 0]], "relaxed_in": "r²SCAN", "starting_structure": "a calculated one, made by putting other elements into a structure from the Materials Project or the Crystallography Open Database and relaxing it with the learned potential PET-OMat"}, "ground_state": {"method": "r²SCAN", "program": "dft", "energy_above_hull_meV_per_atom": 9, "magnetic_order": "antiferromagnetic"}, "notes_on_the_results": {"notes": ["The gap of these bands, 0.83 eV, is well under HSE06's, 2.01, but HSE06 can overstate the gaps of such compounds, so either may be the nearer.", "The magnetic cell is twice as large as the crystal's primitive cell. That folds the bands, so the next band can be the same one, brought from another wavevector.", "The remaining notes are on the crystal's structure and ground state.", "In rougher runs, whose k-points may differ, another magnetic order lies only 1.0 meV per Mn above the one that is given, and has a gap in r²SCAN that is about 0.6 eV narrower.", "Without a U, the gap in r²SCAN of a compound with moments on an open d shell can be several times too narrow."]}, "run_times": {"this_property": ["r²SCAN single point with band energies, 6 runs (16 atoms, 192 k-points, spin-polarised): from 6 s (bands at 27 k-points) to 38 s (bands at 320 k-points) on 16 vCPUs, summing to 2.0 min.", "BoltzTraP2, band interpolation and Boltzmann transport (16 atoms, 10 bands, 666 irreducible k-points): 15 s on 4 vCPUs (AMD EPYC).", "Together these used 32 vCPU-minutes."]}}